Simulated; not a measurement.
{"formula": "Ti5Rh6Ge", "space_group": "P2/m", "property": "magnetic moments under pressure", "method": {"name": "r²SCAN, from cells of slightly less and more volume with the shape and atoms relaxed, at 0 K", "program": "dft", "known_error": "In our tests of r²SCAN on three strongly magnetic metals, the net moment's fall with pressure was within 12% of the measured one in two of them, but three times too small in YFe₂, and in 29 crystals whose d ln m/d ln V was 1 or more, another meta-GGA found no magnetic order in half, and typically differed by a factor of two in the rest."}, "notes": ["The remaining notes are on the crystal's structure and ground state.", "r²SCAN can give a metal moments that are too large, or that the real one lacks, and can choose the wrong order."], "values": {"log_moment_slope_with_log_volume": 0.45, "hydrostatic_bulk_modulus_GPa": 207}, "structure": {"cell": {"a": 4.455, "b": 5.878, "c": 6.786, "beta": 101.57}, "sites": [["Ti", "1a", 0, 0, 0], ["Ti", "2m", 0.3612, 0, 0.6494], ["Ti", "2n", 0.366, 0.5, 0.6537], ["Rh", "2j", 0.5, 0.2486, 0], ["Rh", "4o", 0.1173, 0.2511, 0.3144], ["Ge", "1b", 0, 0.5, 0]], "relaxed_in": "r²SCAN", "starting_structure": "a calculated one from the Alexandria database"}, "ground_state": {"method": "r²SCAN", "program": "dft", "energy_above_hull_meV_per_atom": 23, "magnetic_order": "antiferromagnetic"}, "notes_on_the_results": {"notes": ["With 2% less and more volume (steps of 0.02 in ln V), and the shape and atoms relaxed, in the same magnetic order, the pressure changes by +4.33 and −3.96 GPa, which is a bulk modulus of 207 GPa. Each 1% of volume changes a by 0.32%, b by 0.36% and c by 0.33%, and the angles too.", "The integral of the spin density's size, which is 0.22 μB per atom, changes by −0.86% when squeezed and by +0.94% when stretched, so d ln m/d ln V is 0.45."]}, "run_times": {"this_property": ["r²SCAN relaxation in a fixed cell, 7 runs (24 atoms, 270 k-points, spin-polarised): from 70 s (2 steps) to 4.5 min (5 steps) on 16 vCPUs, summing to 20 min."]}}